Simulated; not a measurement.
{"formula": "SrZn2(AsO4)2", "space_group": "P2_1/c", "property": "point defect", "of": {"defect": "Mn on Zn's site", "site": ["Zn", "4e", 0.4276, 0.0735, 0.7217]}, "method": {"name": "HSE06 supercell at one k-point, with the atoms held where r²SCAN left them after a search in PBEsol, and corrected for its size", "program": "VASP 6.6.1, with our DFT code for the band gap and the permittivities, and pydefect 0.10.1 for the correction", "known_error": "Twelve levels of V to Ni in five semiconductors, none an oxide or halide, lay 0.2 eV too near the valence band on average and up to 0.75."}, "notes": ["VASP then ran HSE06 on five of the defect's structures and on the perfect cell, with the atoms held. Those are the states that were stable in r²SCAN or might become so, with any other spin that lay lowest in PBEsol but that neither of the two could hold, and the hybrid hasn't tested any other charge. The valence-band top is the perfect cell's highest level, moved by r²SCAN's step from its k-point to the true top, and the gap of 5.1 eV is HSE06's by our DFT code.", "Only the nearest neighbours are listed, so longer bonds may be left out.", "The remaining notes are on the crystal's structure and ground state.", "The gap in r²SCAN is typically 20 to 30% too narrow, by our tests."], "caution": "Some of these results are doubtful; see the notes after them.", "values": {"host_band_gap_eV": 5.08, "stable_charges": null, "transition_levels": [{"charges": "+2/+1", "above_valence_band_eV": 0.42, "below_conduction_band_eV": 4.66}, {"charges": "+1/-1", "above_valence_band_eV": null, "below_conduction_band_eV": null}]}, "structure": {"cell": {"a": 8.597, "b": 9.753, "c": 9.278, "beta": 92.06}, "sites": [["Sr", "4e", 0.2487, 0.0834, 0.1149], ["Zn", "4e", 0.0769, 0.6851, 0.0485], ["Zn", "4e", 0.4276, 0.0735, 0.7217], ["As", "4e", 0.0595, 0.0827, 0.7512], ["As", "4e", 0.4503, 0.7033, 0.062], ["O", "4e", 0.0195, 0.0647, 0.312], ["O", "4e", 0.0607, 0.6255, 0.6151], ["O", "4e", 0.0693, 0.2002, 0.6189], ["O", "4e", 0.2382, 0.0664, 0.8324], ["O", "4e", 0.2832, 0.6322, 0.0002], ["O", "4e", 0.4164, 0.2056, 0.5677], ["O", "4e", 0.4283, 0.6331, 0.6186], ["O", "4e", 0.4746, 0.1037, 0.3025]], "relaxed_in": "r²SCAN", "starting_structure": "a measured one from the Crystallography Open Database"}, "ground_state": {"method": "r²SCAN", "program": "our DFT code", "energy_above_hull_meV_per_atom": 0, "magnetic_order": "none"}, "notes_on_the_results": {"notes": ["Charges from +3 to −1 were calculated, in a supercell of 104 atoms whose images lie 12.4 Å apart. There, at one mean-value k-point, away from Γ, VASP relaxed 34 defect structures with PBEsol, and then, with r²SCAN, the best at each charge that the defect held. A relaxation stops, often at its first step in the second functional, once it is predicted to gain under 4 meV more in the first or 8 meV in the second, and that gain is counted. One that runs out of steps may have up to 50 meV left. The size correction (after Kumagai and Oba) uses a static permittivity of 7.1 to 7.6 by axis. Of two sites it is on the one that is lowest at a charge of +3, by 0.18 eV in PBEsol. Its other charges were started only there, and on another site its levels may differ.", "As the Fermi level rises through the gap, the defect's charge seems to go from +2 to +1, then −1. (+2/+1) lies 0.42 eV above the valence-band top and 4.66 eV below the conduction-band bottom. (+1/−1) isn't settled: at a charge of 0, a further electron may well be held like the one before it, but this method can't show by how much. Whatever that state's energy, the charges +1 and −1 cross 3.57 eV above the valence-band top and 1.50 eV below the conduction-band bottom, so the donor level is at least that deep. The charge of −1 may not be stable at all, since the state at a charge of 0 may lie lower.", "Counting from the valence-band top, the study from r²SCAN's energies, in the same gap, has (+2/+1) at 1.06 eV; (+1/−1) at 3.41 eV.", "At a charge of +2, with three unpaired electrons and 96% of the atoms' spin on one Mn, it has 5 O at 1.79 to 2.04 Å, where Zn had 4 O at 1.92 to 1.98 Å, and lies 0.3 Å off the site, and one O atom has moved 0.9 Å towards the defect's site. At a charge of +1, with four unpaired electrons and 96% of the atoms' spin on one Mn, it has 5 O at 1.90 to 2.06 Å, where Zn had 4 O at 1.92 to 1.98 Å, and lies 0.4 Å off the site, and one O atom has moved 0.9 Å towards the defect's site. At a charge of −1, with four unpaired electrons and 96% of the atoms' spin on one Mn, it has 5 O at 1.88 to 2.12 Å, where Zn had 4 O at 1.92 to 1.98 Å, and lies 0.5 Å off the site, and one O atom has moved 1.9 Å off its site.", "At a charge of +3 the run of a structure that isn't among the stable ones in r²SCAN didn't finish soundly, and is left out.", "At a charge of +3 at least one starting structure didn't settle, or rearranged the whole cell, and is left out. Where Mn has a partly filled d or f shell, its levels are less sure, since its structures and spins come from semilocal functionals, and a hybrid too can misplace such a shell. At a charge of +3 a state with four unpaired electrons lay lowest in PBEsol, but had some of its charge in a band. So the one that was kept, with two unpaired electrons, may be an excited state, and that charge more stable than it seems.", "These further numbers aren't settled. By HSE06's own states, at +2, +1, 0 and −1, (+1/0) lies 0.10 eV inside the conduction band.", "HSE06 often makes so wide a gap too narrow, by a few tenths of an eV or, in the widest, by over 2 eV, so levels may lie further from one edge or both than is given, and one just inside the true gap may be missed."]}, "run_times": {"this_property": ["Our DFT code, r²SCAN single point (52 atoms, 16 k-points): 14 s on 16 vCPUs (AMD EPYC).", "Our DFT code, HSE06 single point (52 atoms, 8 k-points): 3.6 min on 32 vCPUs (AMD EPYC).", "Our DFT code, r²SCAN single point with band energies (52 atoms, 36 k-points, bands at 4 k-points): 24 s on 16 vCPUs (AMD EPYC).", "Our DFT code, r²SCAN DFPT Γ-point phonons, permittivity and Born charges with their ground state (52 atoms, 16 k-points, further k-points of its own for the field's response): 5.8 min on 16 vCPUs (AMD EPYC).", "pydefect, finite-size charge corrections, 36 runs: 2 to 3 s each on 4 vCPUs, summing to 85 s.", "Its runs, timed or not, include those on the perfect crystal, and the semilocal search for the defect's structures."]}}